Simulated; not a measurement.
{"formula": "Bi2InS4Cl", "space_group": "C2/m", "property": "infrared spectrum", "method": {"name": "r²SCAN+rVV10, from the harmonic vibrations at Γ and the Born charges, with the response to a field in r²SCAN", "program": "dft", "known_error": "In our tests of r²SCAN on 200 measured infrared and Raman lines of 41 crystals, half of the frequencies were within 1.6% and nine in ten within 7%, soft ones worst, but no intensity was compared with a measurement."}, "notes": ["By symmetry, the optical modes are 6Ag + 3Bg, seen in Raman spectra alone; and 4Au + 8Bu, seen in infrared spectra alone.", "Only a few kinds of bond are examined in naming a mode's motion, so it may also stretch others.", "The lines are at their harmonic, transverse frequencies. Stability away from Γ wasn't calculated. Intensities are areas, averaged over directions and for a mole of the formula as it's written. A relative one has the largest as 100, and is null where symmetry forbids the line. Brackets give the direction of the field that is absorbed. Only the main shares of the kinetic energy are given.", "The values leave out spin–orbit coupling.", "The remaining notes are on the crystal's structure and ground state.", "Without spin–orbit coupling, the gap in r²SCAN+rVV10 of a compound of Pb, Bi or Po can be far wider than the real one, as it is in PbTe and Bi₂Te₃.", "With spin–orbit coupling a gap in r²SCAN+rVV10 is usually too narrow, so it needn't be nearer the real one than the gap without."], "structure": {"cell": {"a": 12.382, "b": 3.908, "c": 8.47, "beta": 115.01}, "sites": [["Bi", "4i", 0.2035, 0, 0.7234], ["In", "2a", 0, 0, 0], ["S", "4i", 0.1623, 0, 0.3179], ["S", "4i", 0.3749, 0, 0.0549], ["Cl", "2d", 0, 0.5, 0.5]], "relaxed_in": "r²SCAN+rVV10", "starting_structure": "a calculated one from the Materials Project"}, "values": {"infrared_active_lines": 12, "strongest_line_cm-1": 169, "its_intensity_km_per_mol": 1153, "total_intensity_km_per_mol": 4729, "highest_polar_longitudinal_frequency_cm-1": 295, "lines": [{"frequency_cm-1": 38, "symmetry": "Bg", "relative_intensity": null, "raman_active": true, "kinetic_energy": "Bi 96%"}, {"frequency_cm-1": 59, "symmetry": "Bu (⊥ b)", "relative_intensity": 22, "raman_active": false, "kinetic_energy": "In 45%, Bi 32%, S 21%"}, {"frequency_cm-1": 59, "symmetry": "Ag", "relative_intensity": null, "raman_active": true, "kinetic_energy": "Bi 92%"}, {"frequency_cm-1": 70, "symmetry": "Au (∥ b)", "relative_intensity": 13, "raman_active": false, "kinetic_energy": "In 53%, Bi 32%"}, {"frequency_cm-1": 84, "symmetry": "Ag", "relative_intensity": null, "raman_active": true, "kinetic_energy": "Bi 95%"}, {"frequency_cm-1": 100, "symmetry": "Bu (⊥ b)", "relative_intensity": 27, "raman_active": false, "kinetic_energy": "Cl 89%"}, {"frequency_cm-1": 101, "symmetry": "Au (∥ b)", "relative_intensity": 60, "raman_active": false, "kinetic_energy": "Cl 81%"}, {"frequency_cm-1": 118, "symmetry": "Bu (⊥ b)", "relative_intensity": 70, "raman_active": false, "kinetic_energy": "Cl 76%"}, {"frequency_cm-1": 139, "symmetry": "Bu (⊥ b)", "relative_intensity": 0, "raman_active": false, "kinetic_energy": "In 64%, Bi 25%"}, {"frequency_cm-1": 169, "symmetry": "Au (∥ b)", "relative_intensity": 100, "raman_active": false, "kinetic_energy": "S 70%, In 18%", "motion": "stretches In–S and Bi–S"}, {"frequency_cm-1": 188, "symmetry": "Bu (⊥ b)", "relative_intensity": 60, "raman_active": false, "kinetic_energy": "S 70%, In 26%", "motion": "stretches In–S"}, {"frequency_cm-1": 212, "symmetry": "Bg", "relative_intensity": null, "raman_active": true, "kinetic_energy": "S 100%", "motion": "stretches Bi–S and In–S"}, {"frequency_cm-1": 233, "symmetry": "Ag", "relative_intensity": null, "raman_active": true, "kinetic_energy": "S 99%", "motion": "stretches In–S and Bi–S"}, {"frequency_cm-1": 235, "symmetry": "Bg", "relative_intensity": null, "raman_active": true, "kinetic_energy": "S 96%", "motion": "stretches Bi–S"}, {"frequency_cm-1": 237, "symmetry": "Bu (⊥ b)", "relative_intensity": 43, "raman_active": false, "kinetic_energy": "S 70%, In 17%", "motion": "stretches In–S"}, {"frequency_cm-1": 243, "symmetry": "Au (∥ b)", "relative_intensity": 2, "raman_active": false, "kinetic_energy": "S 93%", "motion": "stretches Bi–S"}, {"frequency_cm-1": 251, "symmetry": "Ag", "relative_intensity": null, "raman_active": true, "kinetic_energy": "S 95%", "motion": "stretches Bi–S"}, {"frequency_cm-1": 273, "symmetry": "Bu (⊥ b)", "relative_intensity": 11, "raman_active": false, "kinetic_energy": "S 91%", "motion": "stretches Bi–S"}, {"frequency_cm-1": 275, "symmetry": "Ag", "relative_intensity": null, "raman_active": true, "kinetic_energy": "S 94%", "motion": "stretches Bi–S"}, {"frequency_cm-1": 287, "symmetry": "Bu (⊥ b)", "relative_intensity": 0, "raman_active": false, "kinetic_energy": "S 90%", "motion": "stretches Bi–S"}, {"frequency_cm-1": 300, "symmetry": "Ag", "relative_intensity": null, "raman_active": true, "kinetic_energy": "S 99%", "motion": "stretches In–S and Bi–S"}]}, "ground_state": {"method": "r²SCAN+rVV10", "program": "dft", "energy_above_hull_meV_per_atom": 0, "magnetic_order": "none"}, "notes_on_the_results": {"notes": ["The Born charges, as means over directions and each element's atoms, are 4.88 for Bi, 4.04 for In, −2.81 for S and −2.56 for Cl. A line's dipole needn't follow from the mean Born charges, since their principal values run from 3.73 to 5.75 for Bi, from 2.34 to 5.32 for In, from −3.39 to −2.03 for S and from −3.80 to −1.39 for Cl."]}, "run_times": {"this_property": ["r²SCAN+rVV10 finite-difference Γ-point phonons with their ground state (8 atoms, 108 k-points): 50 s on 16 vCPUs (AMD EPYC).", "r²SCAN DFPT permittivity and Born charges with their ground state (8 atoms, 108 k-points, further k-points of its own for the field's response): 46 s on 16 vCPUs (AMD EPYC).", "Together these used 26 vCPU-minutes."]}}